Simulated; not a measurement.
{"formula": "Lu2O2(SO4)", "space_group": "C2/c", "property": "spin–orbit splittings at the band edges", "method": {"name": "r²SCAN with spin–orbit coupling", "program": "dft", "known_error": "In our tests on 11 semiconductors with no atom heavier than tellurium, r²SCAN's split-off energies were typically 5% under the measured ones (in Carrier and Wei, arXiv:cond-mat/0403409), while its gaps are usually too narrow, and its spin splittings have had only one test against measurement (Sakano et al., arXiv:1205.3005)."}, "notes": ["The bands, and so the gap, were made self-consistent with spin–orbit coupling, with no atom moved.", "The crystal has an inversion, which with time reversal keeps every level twofold, so no band's spins are split.", "r²SCAN puts lutetium's filled 4f level too high, so it may form the valence top here or mix into it, where a real crystal's doesn't.", "Coordinates of k are in the reciprocal axes of the conventional cell.", "The remaining notes are on the crystal's structure and ground state.", "The gap in r²SCAN is typically 20 to 30% too narrow, by our tests."], "caution": "The crystal's structure or ground state is in some doubt; see the notes after the results.", "structure": {"cell": {"a": 13.087, "b": 4.11, "c": 7.904, "beta": 108.33}, "sites": [["Lu", "8f", 0.173, 0.0108, 0.0847], ["S", "4e", 0, 0.4441, 0.25], ["O", "8f", -0.0002, 0.2294, 0.4015], ["O", "8f", 0.0968, 0.3532, 0.8006], ["O", "8f", 0.2447, 0.4781, 0.6231]], "relaxed_in": "r²SCAN", "starting_structure": "a guess, made by putting other elements into another crystal's structure, and relaxing or resizing it with learned potentials"}, "values": {"r²SCAN_gap_without_the_coupling_eV": 6.05, "r²SCAN_gap_with_the_coupling_eV": 5.98, "valence_top_at": "near k = (0.67, 0.25, −0.42)", "conduction_bottom_at": "Γ", "valence_spin_splitting_meV": 0, "valence_spin_splitting_coefficient_α_eV_Å": 0, "conduction_spin_splitting_meV": 0, "conduction_spin_splitting_coefficient_α_eV_Å": 0}, "ground_state": {"method": "r²SCAN", "program": "dft", "energy_above_hull_meV_per_atom": 0, "magnetic_order": "none"}, "notes_on_the_results": {"notes": ["Without the coupling, neither edge is a threefold level that lies clear of the other bands, so no split-off energy is given.", "The remaining notes are on the crystal's structure and ground state.", "Learned potentials relaxed some other structures of this formula and put them higher, and DFT didn't calculate them, so one may still be lower."]}, "run_times": {"this_property": ["r²SCAN+SOC single point with band energies (18 atoms, 60 k-points, with a search for the band edges over many further k-points): 14 s on 16 vCPUs (AMD EPYC)."]}}